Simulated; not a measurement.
{"formula": "Bi3O4F", "space_group": "P2/c", "property": "electric field gradients and quadrupole couplings", "method": {"name": "r²SCAN", "program": "dft", "known_error": "In our tests on 74 crystals, 83 quadrupole couplings of various elements lay typically 10% from the measured ones, and within 25% four times in five, though small ones can be far off."}, "notes": ["The gradients are for atoms at rest. Vzz is the tensor's principal value of largest size. A coupling is the size of eQVzz/h, for the isotope's tabulated quadrupole moment Q (Stone, IAEA, INDC(NDS)-0833, 2021, and for Bi arXiv:2503.19488). A site's number counts its element's sites in the structure's order. The gradients are calculated with harder PAW data than usual, which can change the gradients at elements other than Bi by about a tenth.", "Spin–orbit coupling is left out, which can move the gradients at and beside Bi. In our tests it moved some heavy elements' by next to nothing, and Bi's in Bi₂Se₃ by over half.", "The remaining notes are on the crystal's structure and ground state.", "With spin–orbit coupling a gap in r²SCAN is usually too narrow, so it needn't be nearer the real one than the gap without."], "caution": "Some of these results are doubtful; see the notes after them.", "values": {"sites": {"Bi1": {"Vzz_1e21_V_per_m2": -35.7, "asymmetry": 0.31, "Vzz_axis": "along b", "isotope": "209Bi", "quadrupole_coupling_size_MHz": 364, "highest_NQR_line_MHz": 60.2}, "Bi2": {"Vzz_1e21_V_per_m2": -59.6, "asymmetry": 0.39, "Vzz_axis": "at 31° to its shortest bond (to O)", "isotope": "209Bi", "quadrupole_coupling_size_MHz": 608, "highest_NQR_line_MHz": 100}, "O1": {"Vzz_1e21_V_per_m2": -6.84, "asymmetry": 0.67, "isotope": "17O", "quadrupole_coupling_size_MHz": 4.24, "highest_NQR_line_MHz": 1.18}, "O2": {"Vzz_1e21_V_per_m2": 8.16, "asymmetry": 0.85, "isotope": "17O", "quadrupole_coupling_size_MHz": 5.05, "highest_NQR_line_MHz": 1.37}, "F": {"Vzz_1e21_V_per_m2": 1.47, "asymmetry": 0.08}}}, "structure": {"cell": {"a": 9.195, "b": 5.624, "c": 5.659, "beta": 98.47}, "sites": [["Bi", "2e", 0, 0.2003, 0.25], ["Bi", "4g", 0.3105, 0.2906, 0.8671], ["O", "4g", 0.1305, 0.082, 0.949], ["O", "4g", 0.2134, 0.4336, 0.534], ["F", "2f", 0.5, 0.3896, 0.25]], "relaxed_in": "r²SCAN", "starting_structure": "a calculated one from the Materials Project"}, "ground_state": {"method": "r²SCAN", "program": "dft", "energy_above_hull_meV_per_atom": 14, "magnetic_order": "none"}, "notes_on_the_results": {"notes": ["By Löwdin's projections, Bi1's p orbital along the axis of Vzz holds 0.61 electrons, and the two across it 0.51 each on average; Bi2's p orbital along the axis of Vzz holds 0.73 electrons, and the two across it 0.51 each on average. These counts move charge from anions to cations, so they compare only between sites with like neighbours, and to about 0.03 electron. In our tests such counts followed large changes of a gradient, but not always those of about 10%.", "Where the asymmetry is near 1, Vzz's sign and axis say little.", "The remaining notes are on the crystal's structure and ground state.", "Learned potentials relaxed some other structures of this formula and put them higher, and DFT didn't calculate them, so one may still be lower.", "Without spin–orbit coupling, a wide gap in r²SCAN of an oxide of Bi is typically within about 10% of the measured edge of absorption."]}, "run_times": {"this_property": ["r²SCAN single point with electric field gradients (16 atoms, 140 k-points, 800 eV cutoff): 18 s on 16 vCPUs (AMD EPYC).", "r²SCAN single point (16 atoms, 140 k-points): 12 s on 16 vCPUs (AMD EPYC).", "Together these used 8.0 vCPU-minutes."]}}